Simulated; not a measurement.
{"series": "On the (110) face of a rutile difluoride, Zn(CH₃)₂ hands one CH₃ to a metal atom, and leaves with one of the surface's halogen atoms", "what_changes": "the compound", "about": "These values are gathered from the members' own records, and the series may have further members that aren't given here. A pair of members is compared in the methods that have both. The methods disagree on it if two put it in opposite orders, each by more than any stated margin, and it's otherwise too close to tell if one is within that margin. Signs are counted likewise. A percentage is null where the mean size is within the margin. Agreement between methods doesn't show that they're right.", "quantities": [{"quantity": "the largest rise on the whole way from the reactants to the products, any desorption included, in eV", "methods_and_checks": ["A model of a step in thermal atomic layer etching. Materials and reagents are varied systematically, so this pair needn't be a known or workable etch. A star marks what is bound to the surface. Each gas is the one written molecule, though some would condense or form dimers, as those of Al and Ga do strongly. Plane-wave PAW DFT on slabs in the DFT code, with no zero-point terms. A learned potential proposed the structures, r²SCAN+rVV10 converged them, and any other method is a single point on those. This sort missed our check against the temperatures at which chlorosilanes begin to exchange Cl for F on fluoride powders, which tests only an order. Over 14 cases, the path's highest point over the free reagent in r²SCAN+rVV10 put 16 of 22 like pairs (73%) in the measured order, where the mark was 75% and chance gives 50%. No other reagent or sort of surface was tested. Si(CH₃)₄, which doesn't react, lay above SiCl₄ on 5 of the 5 fluorides that have both values, where the mark was 5 of 6. No single step's measured barrier was found. RPBE has no dispersion term, so can put a state that dispersion binds, as it does a large adsorbed molecule, far too high. The methods' agreement is therefore also counted without it. A search with twice the effort and another seed led DFT to a highest saddle or a product over 0.1 eV lower in 8 of 28 repeated cases (by up to 1.19 eV), and to another sort of outcome in 3. On bare oxides alone, it found a lower one in 4 of 7. "], "members": [{"member": "MgF₂", "note": "F* + Zn(CH₃)₂ → CH₃* + ZnF(CH₃). Zn goes to a bridging F that isn't bonded to that Mg atom. Once the gas had left, the ligand moved to another atom. The path was followed only to where the leaving halogen is still bonded to the surface, so a saddle may follow, and the rise may be larger. No saddle was found on its path. Its own record lists a doubt.", "r²SCAN+rVV10": 2.77, "HSE06-D3(BJ)": 2.68, "rev-vdW-DF2": 2.42, "RPBE": 1.88, "ωB97M-V": 2.69}, {"member": "ZnF₂", "note": "F* + Zn(CH₃)₂ → CH₃* + ZnF(CH₃). Zn goes to a bridging F that isn't bonded to that Zn atom. In r²SCAN+rVV10 this path's own products lie 1.9 eV above the saddle. It runs up to products 0.1 eV above their lowest form.", "r²SCAN+rVV10": 2.01, "HSE06-D3(BJ)": 1.86, "rev-vdW-DF2": 1.54, "RPBE": 1.04, "ωB97M-V": 1.96}], "agreement": {"margin": 0.03, "all methods but RPBE": {"on_each_member's_sign": {"agree": 2, "disagree": 0}, "on_each_pair's_order": {"agree": 1, "disagree": 0}}, "all methods": {"on_each_member's_sign": {"agree": 2, "disagree": 0}, "on_each_pair's_order": {"agree": 1, "disagree": 0}}, "HSE06-D3(BJ) against r²SCAN+rVV10": {"on_each_member's_sign": {"agree": 2, "disagree": 0}, "on_each_pair's_order": {"agree": 1, "disagree": 0}, "mean_difference": -0.12, "mean_absolute_difference_as_percent_of_the_mean_size": 5.0, "mean_absolute_difference_in_changes_between_members_as_percent_of_their_mean_size": 7.9}, "rev-vdW-DF2 against r²SCAN+rVV10": {"on_each_member's_sign": {"agree": 2, "disagree": 0}, "on_each_pair's_order": {"agree": 1, "disagree": 0}, "mean_difference": -0.41, "mean_absolute_difference_as_percent_of_the_mean_size": 17.2, "mean_absolute_difference_in_changes_between_members_as_percent_of_their_mean_size": 15.8}, "ωB97M-V against r²SCAN+rVV10": {"on_each_member's_sign": {"agree": 2, "disagree": 0}, "on_each_pair's_order": {"agree": 1, "disagree": 0}, "mean_difference": -0.065, "mean_absolute_difference_as_percent_of_the_mean_size": 2.7, "mean_absolute_difference_in_changes_between_members_as_percent_of_their_mean_size": 3.9}, "RPBE against r²SCAN+rVV10": {"on_each_member's_sign": {"agree": 2, "disagree": 0}, "on_each_pair's_order": {"agree": 1, "disagree": 0}, "mean_difference": -0.93, "mean_absolute_difference_as_percent_of_the_mean_size": 38.9, "mean_absolute_difference_in_changes_between_members_as_percent_of_their_mean_size": 10.5}}}, {"quantity": "the adsorption energy, in eV", "methods_and_checks": ["A model of a step in thermal atomic layer etching. Materials and reagents are varied systematically, so this pair needn't be a known or workable etch. A star marks what is bound to the surface. Each gas is the one written molecule, though some would condense or form dimers, as those of Al and Ga do strongly. Plane-wave PAW DFT on slabs in the DFT code, with no zero-point terms. A learned potential proposed the structures, r²SCAN+rVV10 converged them, and any other method is a single point on those. This sort missed our check against the temperatures at which chlorosilanes begin to exchange Cl for F on fluoride powders, which tests only an order. Over 14 cases, the path's highest point over the free reagent in r²SCAN+rVV10 put 16 of 22 like pairs (73%) in the measured order, where the mark was 75% and chance gives 50%. No other reagent or sort of surface was tested. Si(CH₃)₄, which doesn't react, lay above SiCl₄ on 5 of the 5 fluorides that have both values, where the mark was 5 of 6. No single step's measured barrier was found. RPBE has no dispersion term, so can put a state that dispersion binds, as it does a large adsorbed molecule, far too high. The methods' agreement is therefore also counted without it. A search with twice the effort and another seed led DFT to a highest saddle or a product over 0.1 eV lower in 8 of 28 repeated cases (by up to 1.19 eV), and to another sort of outcome in 3. On bare oxides alone, it found a lower one in 4 of 7. "], "members": [{"member": "MgF₂", "note": "F* + Zn(CH₃)₂ → CH₃* + ZnF(CH₃). Once the gas had left, the ligand moved to another atom. Its own record lists a doubt.", "r²SCAN+rVV10": -0.89, "HSE06-D3(BJ)": -0.86, "rev-vdW-DF2": -0.59, "RPBE": 0.29, "ωB97M-V": -0.82}, {"member": "ZnF₂", "note": "F* + Zn(CH₃)₂ → CH₃* + ZnF(CH₃).", "r²SCAN+rVV10": -0.85, "HSE06-D3(BJ)": -0.73, "rev-vdW-DF2": -0.6, "RPBE": 0.12, "ωB97M-V": -0.75}], "agreement": {"margin": 0.03, "all methods but RPBE": {"on_each_member's_sign": {"agree": 2, "disagree": 0}, "on_each_pair's_order": {"agree": 0, "disagree": 0, "too_close_to_tell": 1}}, "all methods": {"on_each_member's_sign": {"agree": 0, "disagree": 2}, "on_each_pair's_order": {"agree": 0, "disagree": 1}}, "HSE06-D3(BJ) against r²SCAN+rVV10": {"on_each_member's_sign": {"agree": 2, "disagree": 0}, "on_each_pair's_order": {"agree": 1, "disagree": 0}, "mean_difference": 0.075, "mean_absolute_difference_as_percent_of_the_mean_size": 8.6, "mean_absolute_difference_in_changes_between_members_as_percent_of_their_mean_size": 225.0}, "rev-vdW-DF2 against r²SCAN+rVV10": {"on_each_member's_sign": {"agree": 2, "disagree": 0}, "on_each_pair's_order": {"agree": 0, "disagree": 0, "too_close_to_tell": 1}, "mean_difference": 0.275, "mean_absolute_difference_as_percent_of_the_mean_size": 31.6, "mean_absolute_difference_in_changes_between_members_as_percent_of_their_mean_size": 125.0}, "ωB97M-V against r²SCAN+rVV10": {"on_each_member's_sign": {"agree": 2, "disagree": 0}, "on_each_pair's_order": {"agree": 1, "disagree": 0}, "mean_difference": 0.085, "mean_absolute_difference_as_percent_of_the_mean_size": 9.8, "mean_absolute_difference_in_changes_between_members_as_percent_of_their_mean_size": 75.0}, "RPBE against r²SCAN+rVV10": {"on_each_member's_sign": {"agree": 0, "disagree": 2}, "on_each_pair's_order": {"agree": 0, "disagree": 1}, "mean_difference": 1.07, "mean_absolute_difference_as_percent_of_the_mean_size": 123.6, "mean_absolute_difference_in_changes_between_members_as_percent_of_their_mean_size": 525.0}}}, {"quantity": "the reaction energy, in eV", "methods_and_checks": ["A model of a step in thermal atomic layer etching. Materials and reagents are varied systematically, so this pair needn't be a known or workable etch. A star marks what is bound to the surface. Each gas is the one written molecule, though some would condense or form dimers, as those of Al and Ga do strongly. Plane-wave PAW DFT on slabs in the DFT code, with no zero-point terms. A learned potential proposed the structures, r²SCAN+rVV10 converged them, and any other method is a single point on those. This sort missed our check against the temperatures at which chlorosilanes begin to exchange Cl for F on fluoride powders, which tests only an order. Over 14 cases, the path's highest point over the free reagent in r²SCAN+rVV10 put 16 of 22 like pairs (73%) in the measured order, where the mark was 75% and chance gives 50%. No other reagent or sort of surface was tested. Si(CH₃)₄, which doesn't react, lay above SiCl₄ on 5 of the 5 fluorides that have both values, where the mark was 5 of 6. No single step's measured barrier was found. RPBE has no dispersion term, so can put a state that dispersion binds, as it does a large adsorbed molecule, far too high. The methods' agreement is therefore also counted without it. A search with twice the effort and another seed led DFT to a highest saddle or a product over 0.1 eV lower in 8 of 28 repeated cases (by up to 1.19 eV), and to another sort of outcome in 3. On bare oxides alone, it found a lower one in 4 of 7. "], "members": [{"member": "MgF₂", "note": "F* + Zn(CH₃)₂ → CH₃* + ZnF(CH₃). Once the gas had left, the ligand moved to another atom. A first search with the ligand held on the reacting atom put it 0.5 eV higher in r²SCAN+rVV10. Its own record lists a doubt.", "r²SCAN+rVV10": 1.88, "HSE06-D3(BJ)": 1.82, "rev-vdW-DF2": 1.83, "RPBE": 1.88, "ωB97M-V": 1.87}, {"member": "ZnF₂", "note": "F* + Zn(CH₃)₂ → CH₃* + ZnF(CH₃). The surface after is in the lowest form that was found with the ligand on that atom, and not the path's own. In that form the metal atom has moved by 1.6 Å, and the value includes that.", "r²SCAN+rVV10": 1.02, "rev-vdW-DF2": 0.6, "RPBE": 0.28, "HSE06-D3(BJ)": 0.85, "ωB97M-V": 1.0}], "agreement": {"margin": 0.03, "all methods but RPBE": {"on_each_member's_sign": {"agree": 2, "disagree": 0}, "on_each_pair's_order": {"agree": 1, "disagree": 0}}, "all methods": {"on_each_member's_sign": {"agree": 2, "disagree": 0}, "on_each_pair's_order": {"agree": 1, "disagree": 0}}, "HSE06-D3(BJ) against r²SCAN+rVV10": {"on_each_member's_sign": {"agree": 2, "disagree": 0}, "on_each_pair's_order": {"agree": 1, "disagree": 0}, "mean_difference": -0.115, "mean_absolute_difference_as_percent_of_the_mean_size": 7.9, "mean_absolute_difference_in_changes_between_members_as_percent_of_their_mean_size": 12.8}, "rev-vdW-DF2 against r²SCAN+rVV10": {"on_each_member's_sign": {"agree": 2, "disagree": 0}, "on_each_pair's_order": {"agree": 1, "disagree": 0}, "mean_difference": -0.235, "mean_absolute_difference_as_percent_of_the_mean_size": 16.2, "mean_absolute_difference_in_changes_between_members_as_percent_of_their_mean_size": 43.0}, "ωB97M-V against r²SCAN+rVV10": {"on_each_member's_sign": {"agree": 2, "disagree": 0}, "on_each_pair's_order": {"agree": 1, "disagree": 0}, "mean_difference": -0.015, "mean_absolute_difference_as_percent_of_the_mean_size": 1.0, "mean_absolute_difference_in_changes_between_members_as_percent_of_their_mean_size": 1.2}, "RPBE against r²SCAN+rVV10": {"on_each_member's_sign": {"agree": 2, "disagree": 0}, "on_each_pair's_order": {"agree": 1, "disagree": 0}, "mean_difference": -0.37, "mean_absolute_difference_as_percent_of_the_mean_size": 25.5, "mean_absolute_difference_in_changes_between_members_as_percent_of_their_mean_size": 86.0}}}]}